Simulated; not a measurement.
{"formula": "LaPd4Ge", "space_group": "Cmmm", "property": "optical response and colour of a metal", "method": {"name": "r²SCAN", "program": "dft", "known_error": "In our tests on 21 metals, its reflectance near 633 nm missed the measured one by 4 percentage points in the median, but by 19 to 28 in copper, TiN and AuAl₂, and in an earlier test by 38 in VN."}, "notes": ["The spectrum is that of independent particles, without local fields or spin–orbit coupling. The free electrons' damping isn't calculated, but taken as 0.1 eV. The transitions between bands are smeared by 0.1 eV, and their lifetimes, which would smooth peaks and dips, are left out.", "A reflectance is a flat surface's at normal incidence, and the colour is that of its mirror reflection in daylight. They and ε are means over polarisations. The film is free-standing and has that mean ε, and the sunlight is AM1.5G. The sphere is far smaller than the wavelength, and a value for a range is a mean over photon energy.", "r²SCAN misplaces the f levels of La, so the transitions from or to them are unreliable.", "The lowest plasmon is taken as the first energy at which ε₁ rises through zero with an ε₂ under 2, or under 5 if that zero is sharp. The strongest peak of energy loss can lie far higher. Over 8 eV ε₁ often grazes zero, so the plasmon can be many eV wide, and another zero could have counted. Its energy hasn't been tested against measurement."], "structure": {"cell": {"a": 5.622, "b": 8.681, "c": 4.461}, "sites": [["La", "2a", 0, 0, 0], ["Pd", "4f", 0.25, 0.25, 0.5], ["Pd", "4i", 0, 0.3397, 0], ["Ge", "2c", 0.5, 0, 0.5]], "relaxed_in": "r²SCAN", "starting_structure": "a guess, made by putting other elements into another crystal's structure, and relaxing or resizing it with learned potentials"}, "values": {"unscreened_plasma_energy_of_free_electrons_eV": 4.04, "least_unscreened_plasma_energy_over_polarisations_eV": 3.22, "polarisation_of_plasmon_and_onset": "along b", "lowest_plasmon_eV": 11.06, "interband_onset_eV": null, "reflectance_percent": {"450 nm": 48, "550 nm": 54, "633 nm": 61, "650 nm": 62}, "permittivity_at_633_nm": {"ε1": -6.8, "ε2": 16}, "interband_ε2": {"0.5 eV": 69, "0.75 eV": 68, "1 eV": 44, "1.25 eV": 28, "1.5 eV": 23, "2 eV": 16, "3 eV": 11, "5 eV": 6.6}, "plasmonic_quality_−ε1/ε2_at_633_nm": 0.42, "colour_CIELAB": {"L*": 79, "a*": 2, "b*": 7, "C*": 7}, "sunlight_absorbed_by_an_opaque_piece_percent": 38, "daylight_through_a_10_nm_film_percent": 30, "width_of_hyperbolic_range_eV": 0.0, "absorption_of_a_small_sphere_in_water_um2_per_um3": {"400 to 700 nm": 20, "700 to 1350 nm": 4.8}, "mean_interband_ε2_from_800_to_2500_nm": 46}, "ground_state": {"method": "r²SCAN", "program": "dft", "energy_above_hull_meV_per_atom": 0, "magnetic_order": "none"}, "notes_on_the_results": {"notes": ["The free electrons' plasma energy is 4.04 eV (3.2 along a, 4.4 along b and 4.4 along c). The plasmon is given for light polarised along b, where the crystal conducts best. That polarisation's ε₁ first rises through zero at 3.17 eV, but with an ε₂ of 9.6 that is too damped to count as a plasmon. The lowest zero that is sharp, or has little loss, is the plasmon at 11.06 eV.", "For light polarised along b, the ε₂ of the transitions between bands is already over 1 at 0.3 eV, the lowest energy that is looked at, so no onset is given. A clear window, in which it stays under 1 just above the plasmon, is looked for only where the plasmon lies under 5 eV.", "At 633 nm, depending on the polarisation, it reflects 57% along a, 60% along b and 65% along c, a contrast of 7 points by the unrounded values.", "The absorption of a small sphere of it in water has no strong, clear peak between 0.5 and 5 eV, but rises to 69 μm² per μm³ by 5 eV. The sphere's plasmon needs ε₁ near −3.5 and a small ε₂.", "From 5.76 eV to 7.40 eV, ε₁ is negative for one polarisation and positive for another, and that is the widest of several such stretches. But to count as hyperbolic it has to be larger in size than ε₂ in both, and no such range is 0.05 eV wide. Within that stretch it comes nearest at 7.16 eV, where ε is 1.2 + 4.8i along a, −2.2 + 4.8i along b and −0.05 + 4.1i along c."]}, "run_times": {"this_property": ["r²SCAN single point with independent-particle optics (6 atoms, 576 k-points, 288-point k-mesh for the optics, 115 bands, k·p interpolation between the k-points): 95 s on 4 vCPUs (AMD EPYC)."]}}